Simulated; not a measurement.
{"formula": "Mg2In2Se5", "space_group": "P-3m1", "property": "band gap", "method": {"name": "HSE06, without phonons or spin–orbit coupling, but for the values that name the coupling", "program": "dft", "known_error": "In our tests on 150 semiconductors to which it gave 1 to 4 eV, HSE06 missed the measured gap by 0.3 eV on average, and was up to about 1 eV too narrow in ionic ones."}, "notes": ["The change that spin–orbit coupling makes to the gap is from HSE06 made self-consistent with it.", "In our tests on 16 gaps under 4 eV, HSE06 with the coupling was 0.2 eV narrower than measured on average, and it can be 1 eV narrower in an ionic crystal."], "structure": {"cell": {"a": 4.021, "c": 16.431}, "sites": [["Mg", "2d", "1/3", "2/3", 0.0957], ["In", "2d", "1/3", "2/3", 0.6714], ["Se", "1a", 0, 0, 0], ["Se", "2d", "1/3", "2/3", 0.404], ["Se", "2d", "1/3", "2/3", 0.8233]], "relaxed_in": "r²SCAN+rVV10", "starting_structure": "a calculated one, made by putting other elements into a structure from the Materials Project or the Crystallography Open Database and relaxing it with the learned potential PET-OMat"}, "values": {"band_gap_eV": 1.45, "gap_type": "direct", "valence_top_at": "Γ", "conduction_bottom_at": "Γ", "least_direct_gap_eV": 1.45, "band_gap_with_spin_orbit_eV": 1.31, "least_direct_gap_with_spin_orbit_eV": 1.31}, "ground_state": {"method": "r²SCAN+rVV10", "program": "dft", "energy_above_hull_meV_per_atom": 11, "band_gap_eV": 1.06, "magnetic_order": "none"}, "run_times": {"this_property": ["HSE06 single point with band energies (9 atoms, 98 k-points, bands at 3 k-points): 38 s on 16 vCPUs (Intel Xeon).", "r²SCAN+SOC single point with band energies (9 atoms, 36 k-points, with a search for the band edges over many further k-points): 11 s on 16 vCPUs (AMD EPYC).", "HSE06 single point (9 atoms, 72 k-points): 29 s on 16 vCPUs (AMD EPYC).", "HSE06+SOC single point (9 atoms, 72 k-points): 2.2 min on 16 vCPUs (AMD EPYC).", "r²SCAN single point, 2 runs (9 atoms): 5 s (72 k-points) and 7 s (225 k-points) on 4 vCPUs.", "r²SCAN single point with band energies, 2 runs (9 atoms, 72 k-points): 6 s (bands at 4 k-points) and 10 s (bands at 59 k-points) on 4 vCPUs.", "Together these used 59 vCPU-minutes."]}}